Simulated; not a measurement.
{"formula": "LiSc2Mg5", "space_group": "I4/mmm", "property": "plasma frequency and Fermi velocity", "method": {"name": "r²SCAN", "program": "The DFT code and BoltzTraP2 26.3.1", "known_error": "In our tests on 28 metals, its plasma frequencies missed the measured ones by 13% in the median and were mostly too high, most of all in the magnets Fe and FeSn, at 1.7 and 2.6 times the measured."}, "notes": ["BoltzTraP2 interpolated the bands from 712 irreducible k-points. The sums over the Fermi surface are at 300 K, without spin–orbit coupling. The plasma frequency is Drude's, unscreened. All electrons are taken to have one mean free path λ, which isn't calculated. Correlations that make electrons heavier are left out."], "caution": "The crystal's structure or ground state is in some doubt; see the notes after the results.", "structure": {"cell": {"a": 4.569, "c": 17.257}, "sites": [["Li", "2a", 0, 0, 0], ["Sc", "4e", 0, 0, 0.2521], ["Mg", "2b", 0, 0, 0.5], ["Mg", "8g", 0, 0.5, 0.1199]], "relaxed_in": "r²SCAN", "starting_structure": "a calculated one from the Alexandria database"}, "values": {"plasma_frequency_eV": 4.85, "rms_fermi_velocity_1e5_m_per_s": 5.61, "resistivity_times_mean_free_path_1e-16_ohm_m2": 12.3, "lowest_plasma_frequency_eV": 4.51, "highest_plasma_frequency_eV": 5.0, "resistivity_times_mean_free_path_along_best_axis_1e-16_ohm_m2": 11.5, "resistivity_times_mean_free_path_along_worst_axis_1e-16_ohm_m2": 14.0}, "ground_state": {"method": "r²SCAN", "program": "dft", "energy_above_hull_meV_per_atom": 19, "magnetic_order": "none", "kind_of_order_is_decided_in_this_method": false}, "notes_on_the_results": {"notes": ["The plasma frequency is 5.00 eV in the ab plane and 4.51 along c, with a root mean square of 4.85. On their own k-mesh, these sums have 0.64 states per eV and atom at the Fermi level.", "The resistivity times λ is 11.5 × 10⁻¹⁶ Ω m² in the ab plane and 14.0 along c, with a harmonic mean of 12.3.", "The remaining notes are on the crystal's structure and ground state.", "The magnetic order is undecided, since the lowest states are too close to rank with confidence."]}, "run_times": {"this_property": ["r²SCAN single point with band energies, 2 runs (8 atoms, 243 k-points): 4 s (bands at 48 k-points) and 5 s (bands at 108 k-points) on 4 vCPUs (AMD EPYC).", "r²SCAN single point with band energies, 5 runs (8 atoms, 243 k-points): from 5 s to 15 s (both of those: bands at 320 k-points) on 16 vCPUs, summing to 39 s.", "BoltzTraP2, band interpolation and Boltzmann transport, 4 runs (8 atoms, 8 bands): from 8 s (48 irreducible k-points) to 9 s (712 irreducible k-points) on 4 vCPUs (AMD EPYC), summing to 34 s.", "Together these used 13 vCPU-minutes."]}}